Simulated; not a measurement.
{"formula": "TiNb3C2As2", "space_group": "P3m1", "property": "optical response and colour of a metal", "method": {"name": "r²SCAN", "program": "dft", "known_error": "In our tests on 21 metals, its reflectance near 633 nm missed the measured one by 4 percentage points in the median, but by 19 to 28 in copper, TiN and AuAl₂, and in an earlier test by 38 in VN."}, "notes": ["The spectrum is that of independent particles, without local fields or spin–orbit coupling. The free electrons' damping isn't calculated, but taken as 0.1 eV. The transitions between bands are smeared by 0.1 eV, and their lifetimes, which would smooth peaks and dips, are left out.", "A reflectance is a flat surface's at normal incidence, and the colour is that of its mirror reflection in daylight. They and ε are means over polarisations. The film is free-standing and has that mean ε, and the sunlight is AM1.5G. The sphere is far smaller than the wavelength, and a value for a range is a mean over photon energy.", "The lowest plasmon is taken as the first energy at which ε₁ rises through zero with an ε₂ under 2, or under 5 if that zero is sharp. The strongest peak of energy loss can lie far higher. Over 8 eV ε₁ often grazes zero, so the plasmon can be many eV wide, and another zero could have counted. Its energy hasn't been tested against measurement."], "values": {"unscreened_plasma_energy_of_free_electrons_eV": 4.04, "least_unscreened_plasma_energy_over_polarisations_eV": 3.84, "polarisation_of_plasmon_and_onset": "along c", "lowest_plasmon_eV": 20.79, "interband_onset_eV": null, "reflectance_percent": {"450 nm": 48, "550 nm": 50, "633 nm": 55, "650 nm": 55}, "permittivity_at_633_nm": {"ε1": 0.61, "ε2": 22}, "interband_ε2": {"0.5 eV": 34, "0.75 eV": 28, "1 eV": 34, "1.25 eV": 33, "1.5 eV": 30, "2 eV": 21, "3 eV": 15, "5 eV": 11}, "colour_CIELAB": {"L*": 77, "a*": 2, "b*": 3, "C*": 4}, "sunlight_absorbed_by_an_opaque_piece_percent": 45, "daylight_through_a_10_nm_film_percent": 24, "width_of_hyperbolic_range_eV": 0.0, "absorption_of_a_small_sphere_in_water_um2_per_um3": {"400 to 700 nm": 13, "700 to 1350 nm": 4.3}, "mean_interband_ε2_from_800_to_2500_nm": 31}, "structure": {"cell": {"a": 3.31, "c": 11.867}, "sites": [["Ti", "1a", 0, 0, 0], ["Nb", "1a", 0, 0, 0.3067], ["Nb", "1b", "1/3", "2/3", 0.4991], ["Nb", "1b", "1/3", "2/3", 0.8115], ["C", "1c", "2/3", "1/3", 0.4032], ["C", "1c", "2/3", "1/3", 0.9099], ["As", "1a", 0, 0, 0.6558], ["As", "1b", "1/3", "2/3", 0.1515]], "relaxed_in": "r²SCAN", "starting_structure": "a calculated one from the Open Quantum Materials Database"}, "ground_state": {"method": "r²SCAN", "program": "dft", "energy_above_hull_meV_per_atom": 6, "magnetic_order": "none"}, "notes_on_the_results": {"notes": ["The free electrons' plasma energy is 4.04 eV (3.8 across c and 4.4 along c). The plasmon is given for light polarised along c, where the crystal conducts best. That polarisation's ε₁ first rises through zero at 0.72 eV, but with an ε₂ of 30 that is too damped to count as a plasmon. The lowest zero that is sharp, or has little loss, is the plasmon at 20.79 eV.", "Up to 8 eV, the mean ε₂ of the transitions between bands has a local peak of 34 at 1.1 eV. For light polarised along c, the ε₂ of the transitions between bands is already over 1 at 0.3 eV, the lowest energy that is looked at, so no onset is given. A clear window, in which it stays under 1 just above the plasmon, is looked for only where the plasmon lies under 5 eV.", "At 633 nm, by axis, ε is 3.3 + 20i across c and −4.8 + 27i along c. Depending on the polarisation, it reflects 51% across c and 62% along c, a contrast of 10 points by the unrounded values.", "The absorption of a small sphere of it in water has no strong, clear peak between 0.5 and 5 eV, but rises to 46 μm² per μm³ by 5 eV. The sphere's plasmon needs ε₁ near −3.5 and a small ε₂.", "From 4.15 eV to 6.02 eV, ε₁ is negative for one polarisation and positive for another, and that is the widest of several such stretches. But to count as hyperbolic it has to be larger in size than ε₂ in both, and no such range is 0.05 eV wide. Within that stretch it comes nearest at 5.10 eV, where ε is −1.5 + 11i across c and 1.4 + 9.8i along c."]}, "run_times": {"this_property": ["r²SCAN single point with independent-particle optics (8 atoms, 676 k-points, 103 bands, k·p interpolation between the k-points): 70 s on 4 vCPUs (AMD EPYC)."]}}